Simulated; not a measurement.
{"formula": "Sr2HoNbO6", "space_group": "P2_1/c", "property": "orbital make-up of the electronic states", "method": {"name": "r²SCAN, with Löwdin's projections of the states", "program": "our DFT code", "known_error": "In our tests on 61 crystals, our DFT code and VASP agreed within 0.05 eV on a centre and 1 point on a share nine times in ten, but another choice of orbitals often changes a share by 10 to 60% of itself, and typically moves a centre by 0.1 eV, or by 0.3 for an early metal's d and 0.7 for a metal's p."}, "notes": ["Our DFT code projects the states on free atoms' orbitals, made orthogonal by Löwdin's method, and our own script averages over energy, so counts and shares are approximate.", "A shell's centre is the mean energy of the middle 80% of its filled states, over all its element's atoms, and its marks are the means around their 10% and 90% points. Its count includes its share of the bonds, so a formally empty shell has one too.", "What a shell has below the lowest energy that is counted, as in the 2s bands of N, O and F, is left out, so its count can be short.", "Energies are from the valence-band top, and states are counted down to −12 eV. A shell may have gaps between its marks, so its centre is a mean and needn't be a level. Weight in a distant band can pull a mark far out, and the centre too.", "The shares of the highest filled and the lowest empty state are means over any states that are degenerate with them. Those within 0.3 eV can differ, since a flatter band nearby can outweigh that state.", "The rest of the states lies in shells that aren't named, such as most elements' outer s, or in no orbital, as between the atoms. Most metals' empty p shells aren't projected on, so their neighbours' counts and shares take in part of that weight.", "The empty d shell of Sr is projected on for the shares, and not for the counts.", "The d shells of Sr and Ho are wide enough to take in part of the neighbours' states, so their weight in the filled states can be too high.", "The remaining notes are on the crystal's structure and ground state.", "Ho is calculated as trivalent, with its 4f electrons held in the core, so their moment and levels are left out. Its PAW file is pslibrary's, regenerated with an added f projector that was set by agreement with VASP.", "The gap in r²SCAN is usually too narrow, but the 4f levels that are left out, above all Pr's and Tb's, can really lie inside a wide gap, and make the real one narrower still."], "structure": {"cell": {"a": 5.797, "b": 5.87, "c": 10.049, "beta": 125.04}, "sites": [["Sr", "4e", 0.2579, 0.0362, 0.7497], ["Ho", "2a", 0, 0, 0], ["Nb", "2d", 0.5, 0, 0.5], ["O", "4e", 0.1848, 0.0229, 0.2646], ["O", "4e", 0.2668, 0.6984, 0.0406], ["O", "4e", 0.3479, 0.2253, 0.0439]], "relaxed_in": "r²SCAN", "starting_structure": "a calculated one from the Open Quantum Materials Database"}, "values": {"filled_shells": {"Ho 5d": {"electrons_per_atom": 1.3, "centre_eV": -2.17, "lower_mark_eV": -3.6, "upper_mark_eV": -0.8}, "Nb 4d": {"electrons_per_atom": 2.5, "centre_eV": -3.11, "lower_mark_eV": -3.7, "upper_mark_eV": -2.3}, "O 2p": {"electrons_per_atom": 5.0, "centre_eV": -1.51, "lower_mark_eV": -3.3, "upper_mark_eV": -0.2}}, "shares_within_0.3_eV_of_the_valence_band_top_percent": {"O 2p": 95, "Sr 4d": 2, "Ho 5d": 1, "the rest": 2}, "shares_within_0.3_eV_of_the_conduction_band_bottom_percent": {"Nb 4d": 65, "Ho 5d": 17, "O 2p": 10, "Sr 4d": 5, "the rest": 3}, "shares_of_the_highest_filled_state_percent": {"O 2p": 96, "Sr 4d": 1, "the rest": 3}, "shares_of_the_lowest_empty_state_percent": {"Nb 4d": 64, "Ho 5d": 21, "O 2p": 8, "Sr 4d": 5, "the rest": 2}}, "ground_state": {"method": "r²SCAN", "program": "our DFT code", "energy_above_hull_meV_per_atom": 0, "magnetic_order_without_4f_moments": "none"}, "run_times": {"this_property": ["Our DFT code, r²SCAN single point with density of states, 2 runs (20 atoms, 75 k-points, 700-point k-mesh for the density of states): 39 to 48 s each on 16 vCPUs (AMD EPYC).", "Of these, the runs added for the analysis of the shells (methods run: r²SCAN) used 13 vCPU-minutes.", "Of these, the runs added for the analysis of the band edges (methods run: r²SCAN) used 10 vCPU-minutes.", "A calculation may also rest on runs that weren't added for it."]}}